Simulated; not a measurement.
{"material": "amorphous Al₀.₆Mg₀.₄O₁.₃ on SiGe", "family": "amorphous insulators on silicon, germanium and other cubic channels", "design": {"channel": "SiGe", "host": "Al", "guest": "Mg", "share": 0.4, "nitrogen": 0}, "what": "one cell of amorphous Al₀.₆Mg₀.₄O₁.₃", "formula": "Al34Mg23O74", "method": "Quenched from the melt with the learned potential PET-MAD, which also gave the vibrations, and relaxed with its cell in r²SCAN (our DFT code). The gap with vibrations is from one snapshot, so its difference from the gap at rest is noisy. A gap is at Γ. It passes over one filled level for every 20 anions, and up to as many empty ones that are spread over fewer than ten atoms. The optical permittivity is from r²SCAN in VASP.", "check_against_measurements": {"summary": "This method failed its check, against internal photoemission from one group on 12 channels and photoemission from seven groups on silicon. Between channels, a change in the insulator's conduction edge over the channel's valence edge was 0.68 eV off (root mean square), where 0.5 was allowed and predicting no change gives 0.70. A change of insulator was 0.69 eV off for electrons, against 0.64, and 0.87 for holes, against 0.92. Without silica, both were about twice as far off as predicting no change. Against internal photoemission, the conduction edges of insulators other than silica lay 0.5 eV too low on silicon, on average, and 0.5 eV too high on germanium. Barriers for holes were 0.7 eV too high on average, and Al₂O₃'s and HfO₂'s on silicon 0.9 to 2.3 eV too high. Nine of the alloy channels weren't compared, SiGe among them. The channel's gap, which the barrier for electrons subtracts, is unchecked, as are the density, the permittivity and the bonds.", "properties": {}}, "caveats": ["By our own rule, a cell is partly crystallised if its cations' strongest Bragg peak is over half a perfect crystal's. Glassy ones have 0.15 to 0.4 of it, and some lie between.", "The hybrid's gaps of these glasses can miss those of real films by about 2 eV either way. Silica's is 9.9 eV against a measured 8.9 (Afanas'ev and Stesmans, 2000)."], "quench_ps": 15.0, "partly_crystallised": false, "density_g_cm3": 2.924, "optical_permittivity_zz": 2.711, "gap_ev": {"r2scan": 4.192, "hse06": 5.218, "dielectric_dependent_pbe0": 7.123, "dielectric_dependent_pbe0_with_vibrations": 6.812}, "cations": {"Al": {"anions_around": 4.265, "median_bond_angstrom": 1.781}, "Mg": {"anions_around": 4.652, "median_bond_angstrom": 2.03}}, "largest_force_left_ev_angstrom": 0.026, "structure_from_learned_potential": {"lattice_angstrom": [[11.48, 0.0, 0.0], [0.0, 11.48, 0.0], [0.0, 0.0, 11.48]], "sites_fractional": [["O", 0.8769, 0.9819, 0.0335], ["Mg", 0.9415, 0.8815, 0.4684], ["O", 0.8166, 0.2952, 0.8792], ["O", 0.2137, 0.5607, 0.8187], ["Mg", 0.1933, 0.2514, 0.991], ["O", 0.4085, 0.1269, 0.7306], ["Al", 0.1714, 0.5194, 0.5123], ["O", 0.1694, 0.229, 0.1623], ["Al", 0.1736, 0.9633, 0.0324], ["O", 0.21, 0.2394, 0.5911], ["O", 0.0873, 0.7221, 0.7005], ["Mg", 0.8321, 0.5656, 0.8369], ["O", 0.5119, 0.7297, 0.8727], ["O", 0.5544, 0.2287, 0.2634], ["Al", 0.7479, 0.6488, 0.4169], ["Mg", 0.9194, 0.7574, 0.7072], ["O", 0.755, 0.0482, 0.2443], ["O", 0.9492, 0.1846, 0.2486], ["O", 0.8315, 0.5104, 0.0765], ["Al", 0.9622, 0.3251, 0.8664], ["O", 0.4404, 0.207, 0.969], ["Al", 0.6347, 0.9607, 0.2634], ["O", 0.1685, 0.1098, 0.3885], ["Mg", 0.7696, 0.1447, 0.8067], ["O", 0.9312, 0.0561, 0.7888], ["O", 0.3365, 0.6689, 0.0216], ["Mg", 0.7092, 0.0246, 0.0382], ["Mg", 0.6499, 0.4396, 0.4065], ["Al", 0.0772, 0.095, 0.8079], ["O", 0.0021, 0.4346, 0.2156], ["O", 0.1167, 0.8567, 0.4747], ["Al", 0.9444, 0.1863, 0.4059], ["O", 0.7851, 0.773, 0.4899], ["Al", 0.0242, 0.7256, 0.003], ["Al", 0.4963, 0.308, 0.5347], ["Mg", 0.353, 0.5332, 0.7146], ["O", 0.8024, 0.247, 0.4178], ["O", 0.6753, 0.7909, 0.7318], ["Al", 0.06, 0.3085, 0.6194], ["Al", 0.2426, 0.555, 0.9681], ["O", 0.6406, 0.3472, 0.5786], ["Mg", 0.1142, 0.8466, 0.2997], ["Al", 0.2018, 0.2625, 0.4307], ["Al", 0.4825, 0.0031, 0.5117], ["O", 0.6044, 0.4109, 0.0133], ["Mg", 0.9192, 0.0201, 0.1932], ["O", 0.9399, 0.8767, 0.2972], ["O", 0.1024, 0.8476, 0.9632], ["O", 0.5183, 0.9984, 0.359], ["Al", 0.6069, 0.8821, 0.8548], ["O", 0.6684, 0.5505, 0.8142], ["O", 0.3879, 0.5784, 0.2677], ["O", 0.7936, 0.5137, 0.4714], ["O", 0.2692, 0.2916, 0.838], ["Al", 0.7149, 0.8572, 0.5974], ["O", 0.9044, 0.3605, 0.6138], ["Al", 0.3794, 0.8091, 0.9113], ["Mg", 0.3672, 0.4143, 0.3059], ["Al", 0.8433, 0.8435, 0.9814], ["Mg", 0.1392, 0.8468, 0.7987], ["Al", 0.449, 0.149, 0.3356], ["Al", 0.8385, 0.7811, 0.2325], ["Al", 0.3194, 0.686, 0.1845], ["O", 0.9627, 0.0632, 0.503], ["O", 0.0465, 0.2873, 0.4611], ["Mg", 0.2245, 0.7715, 0.5862], ["Al", 0.6805, 0.4895, 0.1146], ["O", 0.1391, 0.9835, 0.1817], ["O", 0.4155, 0.8036, 0.2161], ["O", 0.0343, 0.5639, 0.456], ["O", 0.0473, 0.2455, 0.7648], ["Mg", 0.551, 0.6957, 0.2474], ["Al", 0.0299, 0.2838, 0.1668], ["O", 0.9121, 0.591, 0.6818], ["O", 0.3447, 0.9448, 0.5551], ["O", 0.602, 0.6199, 0.3936], ["Mg", 0.5249, 0.5782, 0.9667], ["Al", 0.6789, 0.2966, 0.9504], ["Al", 0.5874, 0.6639, 0.7514], ["Mg", 0.9911, 0.4789, 0.0334], ["O", 0.6965, 0.8482, 0.9721], ["O", 0.6026, 0.6151, 0.1131], ["O", 0.4634, 0.9449, 0.8588], ["O", 0.9824, 0.4786, 0.8577], ["Mg", 0.7266, 0.2197, 0.2523], ["O", 0.6035, 0.2561, 0.8205], ["O", 0.8626, 0.9006, 0.6334], ["Al", 0.5117, 0.1228, 0.8467], ["O", 0.9078, 0.7578, 0.0975], ["Al", 0.9209, 0.5069, 0.5528], ["O", 0.4116, 0.3606, 0.6516], ["O", 0.6509, 0.0393, 0.8622], ["Mg", 0.1107, 0.5487, 0.2971], ["O", 0.5039, 0.5971, 0.6461], ["O", 0.2856, 0.6114, 0.5532], ["O", 0.4819, 0.4173, 0.4301], ["Mg", 0.176, 0.0116, 0.5288], ["O", 0.4713, 0.1618, 0.4946], ["Al", 0.3851, 0.3498, 0.9254], ["O", 0.2836, 0.4157, 0.0259], ["O", 0.7281, 0.4179, 0.2486], ["Al", 0.414, 0.9392, 0.1488], ["O", 0.1747, 0.6985, 0.2388], ["O", 0.8437, 0.6382, 0.2907], ["Al", 0.0734, 0.567, 0.7497], ["Mg", 0.5229, 0.1701, 0.1104], ["O", 0.6033, 0.9495, 0.5784], ["O", 0.1466, 0.0871, 0.9447], ["O", 0.1108, 0.4565, 0.6398], ["O", 0.2139, 0.4293, 0.3957], ["O", 0.3203, 0.9093, 0.0278], ["O", 0.6892, 0.1948, 0.0622], ["O", 0.7827, 0.1499, 0.6412], ["O", 0.1025, 0.6001, 0.026], ["Al", 0.7774, 0.2803, 0.5654], ["Al", 0.3195, 0.2478, 0.7025], ["O", 0.4426, 0.4726, 0.8555], ["Al", 0.8939, 0.0488, 0.6399], ["Al", 0.8601, 0.4973, 0.2324], ["O", 0.0216, 0.3101, 0.0116], ["Al", 0.2167, 0.1097, 0.2444], ["O", 0.2979, 0.8108, 0.7808], ["O", 0.1562, 0.0023, 0.713], ["O", 0.327, 0.249, 0.3383], ["Mg", 0.5727, 0.4152, 0.7401], ["O", 0.3628, 0.0719, 0.2115], ["O", 0.5571, 0.9915, 0.1258], ["Mg", 0.3445, 0.9691, 0.7268], ["O", 0.9125, 0.736, 0.8826], ["Mg", 0.4529, 0.5846, 0.4784], ["O", 0.6899, 0.8164, 0.2571]]}, "structure_after_r2scan": {"lattice_angstrom": [[11.446, 0.239, 0.17], [0.239, 11.273, 0.11], [0.17, 0.11, 11.717]], "sites_fractional": [["O", 0.8686, 0.9714, 0.0506], ["Mg", 0.9436, 0.8767, 0.469], ["O", 0.8158, 0.3132, 0.864], ["O", 0.2063, 0.5648, 0.8219], ["Mg", 0.1953, 0.2521, 0.9904], ["O", 0.4095, 0.1238, 0.7265], ["Al", 0.1704, 0.5297, 0.5123], ["O", 0.1714, 0.2348, 0.1578], ["Al", 0.1864, 0.9684, 0.0375], ["O", 0.21, 0.2372, 0.5906], ["O", 0.0859, 0.7239, 0.6939], ["Mg", 0.8271, 0.4762, 0.7661], ["O", 0.5206, 0.7219, 0.8747], ["O", 0.5534, 0.2314, 0.2572], ["Al", 0.7402, 0.6638, 0.4115], ["Mg", 0.9118, 0.7595, 0.7259], ["O", 0.752, 0.0553, 0.2655], ["O", 0.952, 0.1868, 0.2518], ["O", 0.8215, 0.4967, 0.0869], ["Al", 0.9671, 0.3202, 0.8736], ["O", 0.4416, 0.1977, 0.9645], ["Al", 0.6381, 0.9619, 0.2658], ["O", 0.1457, 0.1274, 0.3835], ["Mg", 0.7662, 0.1474, 0.8098], ["O", 0.9297, 0.0518, 0.7957], ["O", 0.3379, 0.6634, 0.0182], ["Mg", 0.7035, 0.0133, 0.0209], ["Mg", 0.6473, 0.4532, 0.4181], ["Al", 0.0763, 0.0879, 0.8115], ["O", 0.9993, 0.4347, 0.2218], ["O", 0.1201, 0.8623, 0.4664], ["Al", 0.9687, 0.1846, 0.4084], ["O", 0.7833, 0.7847, 0.4828], ["Al", 0.0441, 0.7297, 0.0198], ["Al", 0.4956, 0.3078, 0.533], ["Mg", 0.3471, 0.5481, 0.7192], ["O", 0.8193, 0.2466, 0.4265], ["O", 0.6815, 0.7792, 0.7277], ["Al", 0.0591, 0.314, 0.6252], ["Al", 0.2429, 0.5499, 0.9662], ["O", 0.6395, 0.3466, 0.5717], ["Mg", 0.1196, 0.8519, 0.2968], ["Al", 0.1985, 0.2731, 0.4343], ["Al", 0.4788, 0.0039, 0.5116], ["O", 0.5946, 0.4051, 0.0229], ["Mg", 0.9084, 0.0263, 0.199], ["O", 0.9431, 0.8752, 0.2961], ["O", 0.1306, 0.8435, 0.9812], ["O", 0.518, 0.9944, 0.3613], ["Al", 0.6133, 0.8714, 0.8477], ["O", 0.6705, 0.5244, 0.7945], ["O", 0.3875, 0.5736, 0.2562], ["O", 0.7863, 0.5278, 0.4785], ["O", 0.2688, 0.2914, 0.8352], ["Al", 0.7152, 0.8589, 0.5985], ["O", 0.8953, 0.375, 0.6242], ["Al", 0.3849, 0.8102, 0.9101], ["Mg", 0.3713, 0.414, 0.3093], ["Al", 0.8522, 0.8364, 0.9856], ["Mg", 0.1341, 0.8299, 0.8111], ["Al", 0.4501, 0.148, 0.3312], ["Al", 0.8463, 0.7802, 0.2323], ["Al", 0.3176, 0.6848, 0.1772], ["O", 0.9763, 0.0643, 0.5171], ["O", 0.0427, 0.3024, 0.4725], ["Mg", 0.2163, 0.7802, 0.5842], ["Al", 0.6716, 0.4813, 0.1217], ["O", 0.1514, 0.989, 0.1845], ["O", 0.4088, 0.8033, 0.2128], ["O", 0.0338, 0.5781, 0.4555], ["O", 0.0469, 0.2421, 0.7656], ["Mg", 0.5438, 0.6936, 0.2477], ["Al", 0.0285, 0.288, 0.1663], ["O", 0.9111, 0.5976, 0.6769], ["O", 0.339, 0.9498, 0.5537], ["O", 0.5939, 0.6315, 0.398], ["Mg", 0.509, 0.5741, 0.9784], ["Al", 0.6744, 0.3057, 0.9378], ["Al", 0.5923, 0.6525, 0.752], ["Mg", 0.9737, 0.4908, 0.0197], ["O", 0.7073, 0.8394, 0.9596], ["O", 0.5945, 0.6127, 0.1149], ["O", 0.468, 0.9396, 0.8497], ["O", 0.9814, 0.4748, 0.8491], ["Mg", 0.7268, 0.2244, 0.2848], ["O", 0.601, 0.2576, 0.8154], ["O", 0.8604, 0.8995, 0.6348], ["Al", 0.5111, 0.1144, 0.8404], ["O", 0.9123, 0.7433, 0.0994], ["Al", 0.919, 0.522, 0.5461], ["O", 0.409, 0.361, 0.6496], ["O", 0.6529, 0.0301, 0.8493], ["Mg", 0.1039, 0.551, 0.2951], ["O", 0.501, 0.5986, 0.6504], ["O", 0.2838, 0.6175, 0.553], ["O", 0.4796, 0.4229, 0.4327], ["Mg", 0.1655, 0.0195, 0.5283], ["O", 0.4722, 0.1642, 0.4881], ["Al", 0.3852, 0.3433, 0.9182], ["O", 0.2864, 0.4082, 0.0215], ["O", 0.72, 0.417, 0.2616], ["Al", 0.4198, 0.9421, 0.1479], ["O", 0.1696, 0.7003, 0.2277], ["O", 0.8434, 0.6351, 0.2929], ["Al", 0.0703, 0.5697, 0.7485], ["Mg", 0.5363, 0.1804, 0.1026], ["O", 0.5949, 0.9483, 0.5854], ["O", 0.1444, 0.0883, 0.9452], ["O", 0.1128, 0.4608, 0.6386], ["O", 0.2143, 0.4361, 0.3988], ["O", 0.3366, 0.9179, 0.0257], ["O", 0.6943, 0.1847, 0.0292], ["O", 0.7874, 0.1537, 0.6477], ["O", 0.1037, 0.5882, 0.0308], ["Al", 0.7824, 0.2824, 0.5666], ["Al", 0.3167, 0.2479, 0.7001], ["O", 0.4385, 0.4737, 0.8546], ["Al", 0.8986, 0.046, 0.6481], ["Al", 0.8537, 0.4927, 0.2345], ["O", 0.0156, 0.3125, 0.0145], ["Al", 0.2179, 0.1183, 0.2466], ["O", 0.2999, 0.8049, 0.7878], ["O", 0.1542, 0.9933, 0.7168], ["O", 0.3216, 0.2463, 0.34], ["Mg", 0.5598, 0.4127, 0.7299], ["O", 0.3652, 0.0725, 0.2167], ["O", 0.5649, 0.9914, 0.1294], ["Mg", 0.342, 0.9644, 0.724], ["O", 0.9534, 0.7633, 0.8887], ["Mg", 0.4499, 0.5907, 0.4892], ["O", 0.6946, 0.8135, 0.2576]]}, "run_times": ["r²SCAN and HSE06 on the channel's crystal in our DFT code (8 atoms): 40 s on 16 vCPUs (AMD EPYC).", "melt, quench and vibrations of the glass with PET-MAD, 6 runs (131 atoms): 1,795 to 3,274 s each on 4 vCPUs (AMD EPYC, Intel Xeon).", "r²SCAN relaxation of the glass in our DFT code, 6 runs (131 atoms): 74 to 202 s each on 16 vCPUs (AMD EPYC, Intel Xeon).", "levels of the glass in our DFT code, once with HSE06 and twice with dielectric-dependent PBE0, 6 runs (131 atoms): 227 to 406 s each on 16 vCPUs (AMD EPYC).", "melt and quench of the insulator on the channel with PET-MAD, 10 runs (249 atoms): 573 to 1,415 s each on 16 vCPUs (AMD EPYC, Intel Xeon).", "r²SCAN relaxation of the stack in our DFT code, 10 runs (249 atoms): 131 to 467 s each on 16 vCPUs (AMD EPYC, Intel Xeon)."]}